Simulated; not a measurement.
{"formula": "K2AcNpO6", "space_group": "P2_1/c", "property": "Mössbauer parameters", "of": {"nucleus": "237Np"}, "method": {"name": "r²SCAN", "program": "dft", "known_error": "In our tests its isomer shifts missed 6 measured ones by 6 mm/s on average, of a range of 92."}, "notes": ["The parameters are for atoms at rest. They are calculated with harder PAW data than usual. Velocities are for the γ ray of 59.54 keV. The coupling is eQVzz, for the ground level's tabulated quadrupole moment Q of +3886 mb (Stone, IAEA, INDC(NDS)-0833, 2021).", "The isomer shift is against NpAl₂, from the density at the nucleus by a straight line that is fitted to the measured shifts of 6 sites. So few sites, of which only one is in a metal, make the known error itself unsure. The one of Np(VI) was missed by 16 mm/s when it was left out of the fit. We haven't compared this nucleus's calculated couplings with measured ones.", "Spin–orbit coupling is left out, which can move the gradients at and beside Np. In our tests it moved some heavy elements' by next to nothing, and Bi's in Bi₂Se₃ by over half.", "Where the asymmetry is near 1, the signs and Vzz's axis say little.", "The remaining notes are on the crystal's structure and ground state.", "Where empty 5f levels set the gap, that in r²SCAN can be far narrower than a hybrid functional's, and we haven't tested it against measurement.", "With spin–orbit coupling a gap in r²SCAN is usually too narrow, so it needn't be nearer the real one than the gap without."], "structure": {"cell": {"a": 6.25, "b": 6.258, "c": 10.816, "beta": 125.13}, "sites": [["K", "4e", 0.2542, 0.0201, 0.7504], ["Ac", "2a", 0, 0, 0], ["Np", "2d", 0.5, 0, 0.5], ["O", "4e", 0.2148, 0.013, 0.2762], ["O", "4e", 0.2759, 0.6935, 0.0307], ["O", "4e", 0.3423, 0.2435, 0.033]], "relaxed_in": "r²SCAN", "starting_structure": "a calculated one from the Alexandria database"}, "values": {"sites": {"Np": {"isomer_shift_mm_per_s": -83, "quadrupole_coupling_mm_per_s": 4.86, "Vzz_1e21_V_per_m2": 2.48, "asymmetry": 0.9, "Vzz_axis": "at 43° to its shortest bond (to O)"}}}, "ground_state": {"method": "r²SCAN", "program": "dft", "energy_above_hull_meV_per_atom": 27, "magnetic_order": "none"}, "run_times": {"this_property": ["r²SCAN single point with electric field gradients (20 atoms, 120 k-points, 800 eV cutoff): 32 s on 16 vCPUs (Intel Xeon)."]}}